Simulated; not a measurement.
{"material": "amorphous Al₅₉Ba₁₉Sr₁₅Ca₇ oxynitride with 29% N", "family": "silicate glasses and oxynitrides", "design": {"base": "Al", "second": "Ba", "second_percent": 19, "third": "Sr", "third_percent": 15, "fourth": "Ca", "fourth_percent": 7, "nitrogen": 29}, "nominal_atomic_percent": {"Al": 27.69, "Ba": 8.92, "Ca": 3.28, "N": 15.39, "O": 37.68, "Sr": 7.04}, "method": "One cell of this glass, which learned potentials quenched from the melt and DFT then relaxed. One cell's values scatter about the glass's. Springs kept the hot anions from pairing. So fast a quench leaves more disorder than a real glass has, and the composition may really crystallise or unmix. VASP then calculated the cells in r²SCAN+rVV10 at one k-point, without spin. A cell counts as relaxed if no force is over 0.15 eV/Å. A learned potential proposes how the ions follow a strain or a field, and directions in which it slides are pinned. That can leave one cell's modulus a fifth too high. The moduli are Voigt's averages, an upper bound. Neighbours are counted within 1.32 times the cation's usual distance to its three nearest anions, and their means are over the cations. The mean bond length averages each kind of bond's median. The formation energy is from the elements' crystals and molecules, whose runs had their own cutoff and k-meshes, with no correction. The electrons' responses are plain r²SCAN's. The spectrum is of independent electrons on a finer mesh, with the empty bands raised by HSE06's shift. Tauc's line is fitted where α is 30,000 to 200,000 per cm, and no gap is given where it ends well below the cells' lowest transitions. The index is at 633 nm, from ε∞ in a finite field, with that spectrum's dispersion.", "check_against_measurements": {"summary": "Against measurements on dense films and bulk glasses of oxides and oxynitrides, this method's mean error, and its root-mean-square error in a change, were: density 1% low and 5% (45 cases); Young's modulus 18% low and 21% (29 cases); index 1% high and 3% (34 cases); dielectric constant κ 3% low and 37% (76 cases); Tauc gap 13% low and 23% (31 cases, and 1 with no value). Over amorphous materials of all sorts, they were 1% high and 2% for 50 bond lengths, and 1% high and 13% for 53 coordination numbers. No formation energy or thermal conductivity was compared.", "properties": {"density": {"bar": "met", "least_change_taken_as_resolved": "12%"}, "Young's modulus": {"bar": "missed, with an error in a change of 21% (23% among films), against a bar of 11% and 64% for predicting no change", "least_change_taken_as_resolved": "26%"}, "refractive index": {"bar": "missed, with an error in a change of 4.1% among films, against a bar of 3.5% and 19% for predicting no change", "least_change_taken_as_resolved": "7%"}, "dielectric constant κ": {"bar": "missed, with an error in a change of 37% (45% among films), against a bar of 15% and 90% for predicting no change", "least_change_taken_as_resolved": "45%"}, "Tauc gap": {"bar": "missed, with an error in a change of 23%, against a bar of 9% and 39% for predicting no change", "least_change_taken_as_resolved": "26%"}, "mean bond length": {"bar": "missed, with an error in a change of 2.7% among films, against a bar of 2% and 22% for predicting no change", "least_change_taken_as_resolved": "4%"}, "mean coordination number": {"bar": "missed, with an error in a change of 13% (15% among films), against a bar of 10% and 69% for predicting no change", "least_change_taken_as_resolved": "17%"}}}, "atoms_in_the_cell": {"Al": 27, "Ba": 9, "Ca": 3, "N": 15, "O": 37, "Sr": 7}, "density_g_per_cm3": 3.949, "youngs_modulus_gpa": 90.302, "mean_coordination": 4.891, "mean_bond_length_angstrom": 2.245, "formation_energy_ev_per_atom": -2.575, "bulk_modulus_gpa": 66.751, "shear_modulus_gpa": 35.425, "failures": [], "structure_from_the_learned_potential": {"cubic_cell_side_angstrom": 11.392, "positions_angstrom": {"Al": [[3.566, 8.758, 3.579], [2.423, 11.072, 3.639], [4.147, 5.636, 7.406], [9.915, 4.858, 0.714], [1.678, 1.245, 7.668], [8.72, 4.768, 9.886], [0.895, 10.167, 7.001], [3.516, 10.777, 6.21], [6.823, 10.367, 9.749], [8.684, 1.872, 5.09], [5.455, 5.365, 9.623], [4.583, 8.051, 10.303], [9.338, 2.341, 0.453], [5.805, 10.502, 4.64], [2.066, 7.985, 6.224], [1.94, 5.856, 4.896], [4.348, 2.735, 7.3], [0.705, 8.811, 3.486], [7.31, 1.4, 2.573], [0.098, 0.648, 5.003], [10.159, 7.594, 2.248], [6.589, 4.129, 1.117], [6.576, 0.784, 6.964], [1.722, 9.156, 0.853], [10.662, 7.228, 5.627], [8.353, 0.018, 11.364], [2.373, 2.753, 4.534]], "Ba": [[4.045, 6.235, 1.554], [3.155, 10.897, 9.886], [4.454, 0.703, 1.506], [10.51, 3.864, 3.688], [8.87, 9.489, 6.932], [2.336, 3.535, 10.008], [1.61, 7.205, 9.185], [6.316, 2.414, 9.892], [7.263, 6.985, 4.068]], "Ca": [[11.121, 4.174, 6.98], [6.413, 9.259, 1.672], [10.838, 10.578, 10.158]], "N": [[8.783, 0.937, 1.511], [2.138, 7.752, 4.293], [8.547, 9.871, 10.275], [2.573, 6.211, 6.625], [4.461, 4.12, 8.463], [0.343, 8.311, 1.72], [7.236, 5.608, 9.347], [2.914, 8.424, 11.032], [6.58, 11.209, 3.159], [3.889, 10.319, 4.48], [0.259, 8.394, 6.732], [0.671, 10.68, 3.833], [4.344, 6.742, 9.015], [8.301, 3.895, 0.227], [2.81, 9.393, 7.175]], "O": [[6.101, 2.449, 7.028], [10.839, 11.19, 6.446], [9.047, 6.828, 6.162], [10.03, 5.795, 10.634], [2.629, 1.437, 3.293], [0.73, 2.592, 8.133], [5.448, 9.379, 9.375], [5.766, 7.715, 0.174], [5.04, 8.05, 3.041], [3.37, 1.49, 8.15], [9.422, 3.853, 8.608], [10.452, 8.1, 4.039], [6.786, 9.202, 5.379], [9.347, 3.203, 5.999], [10.815, 3.294, 0.932], [5.321, 4.532, 11.254], [6.208, 2.452, 1.593], [10.007, 1.186, 4.176], [0.162, 5.721, 5.237], [9.879, 5.86, 2.118], [9.481, 1.2, 10.446], [5.505, 5.827, 6.176], [0.932, 11.191, 8.541], [8.07, 0.603, 6.112], [2.387, 4.448, 3.901], [0.764, 2.375, 5.117], [3.691, 2.802, 5.674], [7.606, 2.556, 3.909], [8.551, 8.356, 1.979], [6.23, 5.135, 2.501], [1.964, 0.314, 6.154], [5.258, 11.23, 6.347], [2.745, 1.711, 0.008], [1.06, 10.647, 0.138], [6.52, 11.36, 11.217], [7.032, 0.212, 8.528], [2.772, 9.818, 2.249]], "Sr": [[7.685, 4.896, 7.05], [9.746, 1.576, 8.031], [9.322, 10.484, 3.214], [5.227, 8.338, 7.154], [5.543, 3.795, 4.445], [8.094, 7.485, 10.93], [0.857, 1.231, 1.423]]}}, "structure_relaxed_by_dft": {"cubic_cell_side_angstrom": 11.375, "positions_angstrom": {"Al": [[3.556, 8.747, 3.583], [2.366, 11.062, 3.721], [4.085, 5.616, 7.4], [9.922, 4.877, 0.697], [1.706, 1.216, 7.647], [8.701, 4.766, 9.861], [0.922, 10.132, 6.975], [3.547, 10.727, 6.21], [6.806, 10.375, 9.726], [8.602, 1.84, 5.141], [5.476, 5.36, 9.591], [4.598, 8.026, 10.281], [9.374, 2.351, 0.431], [5.833, 10.482, 4.666], [2.043, 7.932, 6.205], [1.903, 5.827, 4.858], [4.322, 2.761, 7.249], [0.708, 8.795, 3.471], [7.32, 1.411, 2.559], [0.034, 0.638, 5.027], [10.147, 7.582, 2.216], [6.631, 4.12, 1.107], [6.514, 0.839, 7.032], [1.739, 9.177, 0.86], [10.629, 7.199, 5.59], [8.39, 0.027, 11.302], [2.315, 2.758, 4.504]], "Ba": [[4.076, 6.21, 1.548], [3.232, 10.87, 9.853], [4.474, 0.544, 1.671], [10.403, 3.81, 3.673], [8.878, 9.445, 6.942], [2.231, 3.619, 9.937], [1.583, 7.248, 9.171], [5.673, 2.248, 10.144], [7.285, 6.97, 4.051]], "Ca": [[11.113, 4.16, 6.945], [6.43, 9.226, 1.658], [10.901, 10.581, 10.12]], "N": [[8.776, 0.959, 1.482], [2.13, 7.717, 4.278], [8.585, 9.943, 10.083], [2.496, 6.148, 6.62], [4.42, 4.108, 8.465], [0.327, 8.346, 1.686], [7.246, 5.66, 9.302], [2.948, 8.44, 11.039], [6.603, 11.213, 3.192], [3.91, 10.324, 4.461], [0.244, 8.374, 6.696], [0.623, 10.634, 3.898], [4.307, 6.712, 9.012], [8.329, 3.902, 0.229], [2.817, 9.327, 7.136]], "O": [[6.045, 2.498, 6.863], [10.849, 11.205, 6.525], [9.016, 6.799, 6.129], [10.013, 5.827, 10.613], [2.59, 1.428, 3.287], [0.748, 2.562, 8.109], [5.475, 9.332, 9.327], [5.79, 7.698, 0.159], [5.024, 8.046, 3.019], [3.403, 1.488, 8.123], [9.495, 3.915, 8.591], [10.43, 8.074, 4.002], [6.787, 9.152, 5.362], [9.306, 3.185, 6.005], [10.856, 3.321, 0.898], [5.369, 4.572, 11.241], [6.182, 2.436, 1.575], [9.909, 1.133, 4.229], [0.126, 5.691, 5.18], [9.885, 5.849, 2.125], [9.637, 1.176, 10.466], [5.449, 5.808, 6.18], [1.041, 11.124, 8.535], [8.038, 0.607, 6.245], [2.342, 4.431, 3.843], [0.714, 2.351, 5.09], [3.608, 2.838, 5.659], [7.594, 2.557, 3.907], [8.547, 8.346, 1.914], [6.261, 5.108, 2.504], [2.003, 0.29, 6.132], [5.28, 11.165, 6.383], [3.021, 1.806, 11.294], [1.154, 10.703, 0.14], [6.539, 11.178, 11.318], [6.809, 0.408, 8.679], [2.699, 9.797, 2.307]], "Sr": [[7.647, 4.845, 7.037], [9.673, 1.614, 8.076], [9.356, 10.465, 3.144], [5.258, 8.263, 7.123], [5.508, 3.762, 4.418], [8.112, 7.527, 10.833], [1.016, 1.349, 1.311]]}}, "run_times": ["melt and quench on the learned potential PET-MAD-S 1.6 (with VASP's single points, to correct its pressure), 6 runs (96 to 102 atoms): 7,490 to 10,881 s each on 4 vCPUs (AMD EPYC).", "r²SCAN+rVV10 relaxation in VASP, 6 runs (96 to 102 atoms): 271 to 1,479 s each on 16 vCPUs (AMD EPYC, Intel Xeon).", "r²SCAN response to a field in VASP, 4 runs (98 to 102 atoms): 1,295 to 2,356 s each on 16 vCPUs (AMD EPYC, Intel Xeon).", "r²SCAN+rVV10 force constants in VASP, 4 runs (98 to 102 atoms): 631 to 1,207 s each on 16 vCPUs (AMD EPYC, Intel Xeon).", "r²SCAN+rVV10 elastic constants in VASP, 6 runs (96 to 102 atoms): 733 to 1,125 s each on 16 vCPUs (AMD EPYC, Intel Xeon).", "HSE06 levels in VASP, 4 runs (98 to 102 atoms): 225 to 269 s each on 16 vCPUs (AMD EPYC, Intel Xeon).", "r²SCAN optical spectrum in VASP, 4 runs (98 to 102 atoms): 482 to 1,055 s each on 16 vCPUs (AMD EPYC, Intel Xeon)."]}